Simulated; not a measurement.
{"material": "TiOsP", "space_group": "P-62m (189)", "method": "Plane-wave PAW DFT in our DFT code, on a perfect, fully ordered crystal, which may really be disordered, or stable only at another pressure or temperature. The main method, r²SCAN, relaxed it at 0 K within its space group, and searched its primitive cell for a lower electronic or magnetic state. Its Fermi surface is in r²SCAN, PBEsol, LAK (the meta-GGA of Lebeda, Aschebrock and Kümmel), HSE06 and r²SCAN with spin–orbit coupling, all from that structure and any moments, with no further search. Spin–orbit coupling is left out unless it's named. The interpolated bands were cut into sheets at a row of energies, for a thermal mean at 295 K, and Chambers's formula was summed over the electrons' semiclassical orbits on them, without magnetic breakdown. Except in any section on phonons, the scattering isn't calculated. Every state is assumed to have either the same mean free path λ or the same relaxation time, whose size then cancels from the weak-field Hall coefficient. In r²SCAN with spin–orbit coupling the sheets are the program's coarser ones, since the run with the usual ones failed. The Hall tensors for assumed scattering in r²SCAN with spin–orbit coupling, at 295 K, and any bands' parts of them, come instead from further runs, in which our own code summed the weak-field limit of Chambers's formula over the sheets' triangles, with no orbits. Those sheets were cut at the usual accuracy, though in r²SCAN with spin–orbit coupling without the program's optional refinement.", "definitions": "The Hall tensor R is that of E = (R B) × J, and is negative for electrons. Its mean is a third of its trace. The Hall density is 1/|eR|, from that mean, and counts the carriers only for a single round pocket. ρλ is the resistivity times an equal path, and its mean is that of the mean conductivity. The Hall mobility is the size of the mean R over the mean resistivity, so in an anisotropic metal it mixes directions. It's left out where the anisotropy is extreme, or puts it above the mobility for every choice of axes. The ballistic conductance is per area of the named plane. x lies along a, y in the plane of a and b, and z at right angles to both.", "tests": "Our tests, as shares of a Hall tensor's largest component (or of 0.5e-10 m³/C, if that is more), for assumed scattering: in the main method, finer meshes and sheets moved about 4,000 metals' tensors at 0 K by a median 0.3%, about one in 100 by over 10%, and the worst by 56%. Our own sum over the triangles stands in for the orbits where the usual sheets failed, where ρλ differs over tenfold between directions, or where the tensors at 0 and 295 K lie very far apart. In PBEsol, VASP with BoltzTraP2 repeated 131 cells of up to 8 atoms within a median 2.5% for equal paths and 5% for equal times, though a tenth were over about 20% off, and the worst 73%. The finer settings moved the mean transverse magnetoresistance at 100 T nm by a median 0.3% of itself and up to 20%, where it's over 0.001%. HSE06's k-mesh is twice as coarse as the others', and neither it nor the phonons' meshes were tested.", "lab_check": "Our Hall coefficients missed their lab check, which was fixed beforehand for equal paths. In 15 nonmagnetic compounds at room temperature, two of them silicides and none an aluminide, the main method's differed from the measured ones by a median 59%, with one sign wrong, and 5 of 14 elements' signs were wrong too. For equal times the compounds' differed by 57%, with no sign wrong. With the phonons' own scattering they differed by 39%, with no sign wrong, in the 14 that gave a value. Most of the measurements are of films or were read off figures, and three doubtful ones were left out. Other studies of three of our worst misses, which we looked for only afterwards, differ from those used by up to tenfold and lie nearer to ours, so these figures may overstate our errors up to twofold.", "series": ["Crystals in P-62m with 3 Os, 1+2 P and 3 X in the primitive cell: Hall coefficients"], "doubts": ["Some of these results are doubtful; see the notes after them."], "with_the_phonons'_scattering": "Its phonons weren't calculated, so its stability is unchecked too.", "Hall_coefficient_at_295_K_for_assumed_scattering_1e-10_m3_C": {"r²SCAN": {"equal_mean_free_paths": {"field along a": 1.03, "field along c": 9.47, "mean": 3.84}, "equal_relaxation_times": {"field along a": -1.11, "field along c": 8.12, "mean": 1.96}}, "PBEsol": {"equal_mean_free_paths": {"field along a": 0.461, "field along c": 9.54, "mean": 3.48}, "equal_relaxation_times": {"field along a": -1.65, "field along c": 9.33, "mean": 2.01}}, "LAK": {"equal_mean_free_paths": {"field along a": 1.54, "field along c": 9.96, "mean": 4.35}, "equal_relaxation_times": {"field along a": -0.385, "field along c": 7.83, "mean": 2.35}}, "HSE06": {"equal_mean_free_paths": {"field along a": 2.39, "field along c": 9.04, "mean": 4.61}, "equal_relaxation_times": {"field along a": 3.37, "field along c": 11.7, "mean": 6.14}}, "r²SCAN with spin–orbit coupling": {"equal_mean_free_paths": {"field along a": -0.256, "field along c": 8.31, "mean": 2.6}, "equal_relaxation_times": {"field along a": -0.958, "field along c": 12.2, "mean": 3.42}}}, "its_mean_for_equal_paths": {"sign": "All 5 methods with a value have it positive, though they share that assumption.", "range_across_methods_1e-10_m3_C": 2.01, "as_percent_of_their_mean_size": 53.0}, "from_that_mean": {"r²SCAN": {"sign": "as of holes", "Hall_density_1e22_per_cm3": 1.62, "Hall_density_per_atom": 0.225, "Hall_mobility_for_each_nm_of_path_cm2_V_s": 2.53}, "PBEsol": {"sign": "as of holes", "Hall_density_1e22_per_cm3": 1.79, "Hall_density_per_atom": 0.248, "Hall_mobility_for_each_nm_of_path_cm2_V_s": 2.34}, "LAK": {"sign": "as of holes", "Hall_density_1e22_per_cm3": 1.43, "Hall_density_per_atom": 0.198, "Hall_mobility_for_each_nm_of_path_cm2_V_s": 2.78}, "HSE06": {"sign": "as of holes", "Hall_density_1e22_per_cm3": 1.35, "Hall_density_per_atom": 0.187, "Hall_mobility_for_each_nm_of_path_cm2_V_s": 2.44}, "r²SCAN with spin–orbit coupling": {"sign": "as of holes", "Hall_density_1e22_per_cm3": 2.4, "Hall_density_per_atom": 0.332, "Hall_mobility_for_each_nm_of_path_cm2_V_s": 1.48}}, "by_band_in_r²SCAN_for_equal_paths": {"about": "The bands near the Fermi level, upwards in energy, but for those with next to no part. Two that a screw axis sticks together on a face of the zone count as one.", "bands": [{"percent_of_the_conductivity": 0.8, "part_of_the_mean_Hall_coefficient_1e-10_m3_C": 0.391}, {"percent_of_the_conductivity": 35.9, "part_of_the_mean_Hall_coefficient_1e-10_m3_C": 5.05}, {"percent_of_the_conductivity": 51.8, "part_of_the_mean_Hall_coefficient_1e-10_m3_C": -0.444}, {"percent_of_the_conductivity": 11.5, "part_of_the_mean_Hall_coefficient_1e-10_m3_C": -1.16}]}, "magnetoresistance": {"about": "The rise of the resistivity in a field, in % and to no finer than 0.001, for equal paths. It depends only on the field times the path. A mean is over fields and currents along x, y and z. These values have no lab check.", "transverse_mean": {"r²SCAN": {"100 T nm": 2.2, "1000 T nm": 58.0}, "PBEsol": {"100 T nm": 2.2, "1000 T nm": 58.0}, "LAK": {"100 T nm": 2.3, "1000 T nm": 57.0}, "HSE06": {"100 T nm": 1.6, "1000 T nm": 30.0}, "r²SCAN with spin–orbit coupling": {"100 T nm": 2.0, "1000 T nm": 49.0}}, "longitudinal_mean": {"r²SCAN": {"100 T nm": 1.1, "1000 T nm": 27.0}, "PBEsol": {"100 T nm": 1.1, "1000 T nm": 27.0}, "LAK": {"100 T nm": 1.1, "1000 T nm": 25.0}, "HSE06": {"100 T nm": 0.65, "1000 T nm": 12.0}, "r²SCAN with spin–orbit coupling": {"100 T nm": 0.96, "1000 T nm": 21.0}}, "in_r²SCAN_at_100_T_nm": {"field along x": {"current along x": 1.6, "current along y": 3.8, "current along z": 1.0}, "field along y": {"current along x": 3.8, "current along y": 1.7, "current along z": 1.0}, "field along z": {"current along x": 1.9, "current along y": 1.9, "current along z": 0.16}}}, "Fermi_surface": {"r²SCAN": {"rho_lambda_1e-16_ohm_m2": {"along a": 27.5, "along c": 8.01, "mean": 15.2}, "mean_speed_1e5_m_s": 2.47, "ballistic_conductance_1e15_S_m2": {"(0001)": 0.736, "(10-10)": 0.326, "(11-20)": 0.321, "(10-11)": 0.638}}, "PBEsol": {"rho_lambda_1e-16_ohm_m2": {"along a": 28.4, "along c": 7.64, "mean": 14.9}, "mean_speed_1e5_m_s": 2.4, "ballistic_conductance_1e15_S_m2": {"(0001)": 0.767, "(10-10)": 0.321, "(11-20)": 0.314, "(10-11)": 0.659}}, "LAK": {"rho_lambda_1e-16_ohm_m2": {"along a": 26.9, "along c": 8.54, "mean": 15.7}, "mean_speed_1e5_m_s": 2.53, "ballistic_conductance_1e15_S_m2": {"(0001)": 0.697, "(10-10)": 0.327, "(11-20)": 0.321, "(10-11)": 0.609}}, "HSE06": {"rho_lambda_1e-16_ohm_m2": {"along a": 25.8, "along c": 12.3, "mean": 18.9}, "mean_speed_1e5_m_s": 3.06, "ballistic_conductance_1e15_S_m2": {"(0001)": 0.507, "(10-10)": 0.314, "(11-20)": 0.308, "(10-11)": 0.465}}, "r²SCAN with spin–orbit coupling": {"rho_lambda_1e-16_ohm_m2": {"along a": 32.3, "along c": 9.22, "mean": 17.6}, "mean_speed_1e5_m_s": 2.48, "ballistic_conductance_1e15_S_m2": {"(0001)": 0.638, "(10-10)": 0.276, "(11-20)": 0.269, "(10-11)": 0.551}}}, "at_0_K": {"Hall_coefficient_1e-10_m3_C": {"r²SCAN": {"equal_mean_free_paths": {"field along a": 2.87, "field along c": 6.38, "mean": 4.04}, "equal_relaxation_times": {"field along a": -1.34, "field along c": 4.62, "mean": 0.644}}}, "largest_change_of_a_component_with_finer_meshes_and_sheets_in_r²SCAN": {"equal_mean_free_paths": {"1e-10_m3_C": 0.023, "percent_of_the_largest_component": 0.4}, "equal_relaxation_times": {"1e-10_m3_C": 0.009, "percent_of_the_largest_component": 0.2}}}, "copper_calculated_likewise": {"Hall_coefficient_at_295_K_1e-10_m3_C": {"with_the_phonons'_scattering": {"r²SCAN": -0.399, "PBEsol": -0.389, "RPBE": -0.477}, "equal_mean_free_paths": {"r²SCAN": -0.357, "PBEsol": -0.358, "LAK": -0.35, "HSE06": -0.375}, "equal_relaxation_times": {"r²SCAN": -0.452, "PBEsol": -0.453, "LAK": -0.444, "HSE06": -0.472}}, "transverse_magnetoresistance_at_100_T_nm_percent": {"r²SCAN": 0.027, "PBEsol": 0.027, "LAK": 0.027, "HSE06": 0.028}}, "structure_in_r²SCAN": {"conventional_cell": {"lengths_A": [6.2296, 6.2296, 3.7036], "angles_deg": [90.0, 90.0, 120.0]}, "primitive_vectors_A": [[6.2296, 0.0, 0.0], [-3.1148, 5.395, 0.0], [0.0, 0.0, 3.7036]], "fractional_sites": [["Ti", 0.4169, 0.0, 0.0], ["Ti", 0.0, 0.4169, 0.0], ["Ti", 0.5831, 0.5831, 0.0], ["Os", 0.7473, 0.0, 0.5], ["Os", 0.0, 0.7473, 0.5], ["Os", 0.2527, 0.2527, 0.5], ["P", 0.0, 0.0, 0.0], ["P", 0.3333, 0.6667, 0.5], ["P", 0.6667, 0.3333, 0.5]]}, "notes_on_the_results": {"doubts": ["In HSE06 the program warned of a possible lower state, with a gap or unpaired spins, though true metals can get that warning too. None was searched for.", "For a field along at least one axis, the Hall coefficient's sign depends on the scattering.", "In r²SCAN its ρλ differs 3.4-fold between directions, so a polycrystal's Hall coefficient can lie far from this mean."]}, "run_times": ["r²SCAN relaxation of the crystal, with a search for lower electronic states, in our DFT code (9 atoms): 76 s on 32 vCPUs (AMD EPYC).", "r²SCAN Fermi sheets at 295 K, with their orbits in a magnetic field, in our DFT code (9 atoms): 444 s on 16 vCPUs (AMD EPYC).", "r²SCAN Fermi sheets at 0 K, with their orbits in a magnetic field, in our DFT code, 2 runs (9 atoms): 25 to 68 s each on 16 vCPUs (AMD EPYC 9755, Intel Xeon).", "PBEsol Fermi sheets at 295 K, with their orbits in a magnetic field, in our DFT code (9 atoms): 177 s on 16 vCPUs (AMD EPYC).", "LAK Fermi sheets at 295 K, with their orbits in a magnetic field, in our DFT code (9 atoms): 295 s on 16 vCPUs (AMD EPYC).", "HSE06 Fermi sheets at 295 K, with their orbits in a magnetic field, in our DFT code (9 atoms): 318 s on 16 vCPUs (Intel Xeon).", "r²SCAN with spin–orbit coupling Fermi sheets at 295 K, with their orbits in a magnetic field, in our DFT code, in which at least one calculation stopped for want of memory: 202 s on 16 vCPUs (Intel Xeon).", "r²SCAN with spin–orbit coupling Fermi sheets at 295 K, with their orbits in a magnetic field, in our DFT code (9 atoms): 70 s on 16 vCPUs (AMD EPYC).", "r²SCAN with spin–orbit coupling Fermi sheets at 295 K, for the sum over their triangles, in our DFT code (9 atoms): 124 s on 16 vCPUs (Intel Xeon)."]}